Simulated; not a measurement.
{"series": "Interstitials in monolayer WSe₂ under 2% biaxial tension", "what_changes": "what is put in", "about": "These values are gathered from the members' own records, and the series may have further members that aren't given here. A pair of members is compared in the methods that have both. The methods disagree on it if two put it in opposite orders, each by more than any stated margin, and it's otherwise too close to tell if one is within that margin. Signs are counted likewise. A percentage is null where the mean size is within the margin. Agreement between methods doesn't show that they're right.", "quantities": [{"quantity": "the neutral defect's formation energy, with every element from its own phase, in eV", "methods_and_checks": ["Plane-wave DFT, of single defects or pairs in free-standing monolayers, in cells of 72 to 252 sites at Γ, with no spin–orbit coupling. Each charge's lowest shape and spin was searched for, and charged cells are corrected to a lone defect. HSE06, r²SCAN+rVV10 and rev-vdW-DF2 are relaxed on their own lattices. The screened hybrid, whose exact exchange follows the sheet's screening, is a single point on HSE06's structure. X_Y is X on a site of Y, v a vacancy, ad an adatom and i an interstitial. The levels missed their lab check, by about 15% of the gap against 12 that were measured on substrates, and ordered those no better than chance. HSE06's type of doping was right in 24 of 26 cases. No formation energy was checked against a measurement."], "members": [{"member": "H_i", "note": "In rev-vdW-DF2 a carrier spreads over the cell, unlike in HSE06.", "HSE06": 1.3, "r²SCAN+rVV10": 1.25, "rev-vdW-DF2": 1.23}, {"member": "C_i", "note": "At the charge 0 the same atoms were 0.2 eV lower as another defect, in HSE06, which isn't counted.", "HSE06": 3.48, "r²SCAN+rVV10": 3.38, "rev-vdW-DF2": 3.15}, {"member": "Ti_i", "HSE06": 1.94, "r²SCAN+rVV10": 1.99, "rev-vdW-DF2": 2.15}, {"member": "Ni_i", "note": "Its reservoir is a metal that HSE06 suits poorly.", "HSE06": 1.88, "r²SCAN+rVV10": 1.87, "rev-vdW-DF2": 1.8}, {"member": "Se_i", "note": "At the charge 0 the same atoms were 3.6 eV lower as another defect, in HSE06, which isn't counted.", "HSE06": 5.04, "r²SCAN+rVV10": 4.96, "rev-vdW-DF2": 4.76}, {"member": "W_i", "note": "At the charge 0 the same atoms were 0.1 eV lower as another defect, in HSE06, which isn't counted.", "HSE06": 4.29, "r²SCAN+rVV10": 4.4, "rev-vdW-DF2": 4.37}], "agreement": {"margin": 0.1, "all methods": {"on_each_member's_sign": {"agree": 6, "disagree": 0}, "on_each_pair's_order": {"agree": 14, "disagree": 0, "too_close_to_tell": 1}}, "r²SCAN+rVV10 against HSE06": {"on_each_member's_sign": {"agree": 6, "disagree": 0}, "on_each_pair's_order": {"agree": 14, "disagree": 0, "too_close_to_tell": 1}, "mean_difference": -0.0133, "mean_absolute_difference_as_percent_of_the_mean_size": 2.2, "mean_absolute_difference_in_changes_between_members_as_percent_of_their_mean_size": 5.4}, "rev-vdW-DF2 against HSE06": {"on_each_member's_sign": {"agree": 6, "disagree": 0}, "on_each_pair's_order": {"agree": 14, "disagree": 0, "too_close_to_tell": 1}, "mean_difference": -0.0783, "mean_absolute_difference_as_percent_of_the_mean_size": 5.9, "mean_absolute_difference_in_changes_between_members_as_percent_of_their_mean_size": 13.8}}}, {"quantity": "the (+1/0) level, in eV above the middle of each method's own gap", "methods_and_checks": ["Plane-wave DFT, of single defects or pairs in free-standing monolayers, in cells of 72 to 252 sites at Γ, with no spin–orbit coupling. Each charge's lowest shape and spin was searched for, and charged cells are corrected to a lone defect. HSE06, r²SCAN+rVV10 and rev-vdW-DF2 are relaxed on their own lattices. The screened hybrid, whose exact exchange follows the sheet's screening, is a single point on HSE06's structure. X_Y is X on a site of Y, v a vacancy, ad an adatom and i an interstitial. The levels missed their lab check, by about 15% of the gap against 12 that were measured on substrates, and ordered those no better than chance. HSE06's type of doping was right in 24 of 26 cases. No formation energy was checked against a measurement."], "members": [{"member": "H_i", "note": "HSE06's gap is 1.79 eV. In rev-vdW-DF2 a carrier spreads over the cell, unlike in HSE06.", "HSE06": 0.26, "screened hybrid": 0.29, "r²SCAN+rVV10": 0.28, "rev-vdW-DF2": 0.25}, {"member": "C_i", "note": "HSE06's gap is 1.79 eV. At the charge 0 the same atoms were 0.2 eV lower as another defect, in HSE06, which isn't counted.", "HSE06": -1.0, "screened hybrid": -0.96, "r²SCAN+rVV10": -0.93, "rev-vdW-DF2": -0.92}, {"member": "Ti_i", "note": "HSE06's gap is 1.79 eV.", "HSE06": -0.8, "screened hybrid": -0.73, "r²SCAN+rVV10": -0.71, "rev-vdW-DF2": -0.74}, {"member": "Ni_i", "note": "HSE06's gap is 1.79 eV.", "HSE06": -0.84, "screened hybrid": -1.03, "r²SCAN+rVV10": -1.03, "rev-vdW-DF2": -1.03}, {"member": "Se_i", "note": "HSE06's gap is 1.79 eV. At the charge 0 the same atoms were 3.6 eV lower as another defect, in HSE06, which isn't counted.", "HSE06": -0.31, "screened hybrid": -0.26, "r²SCAN+rVV10": -0.22, "rev-vdW-DF2": -0.24}, {"member": "W_i", "note": "HSE06's gap is 1.79 eV. At the charge 0 the same atoms were 0.1 eV lower as another defect, in HSE06, which isn't counted.", "HSE06": -0.37, "screened hybrid": -0.35, "r²SCAN+rVV10": -0.36, "rev-vdW-DF2": -0.43}], "agreement": {"margin": 0.1, "all methods": {"on_each_member's_sign": {"agree": 6, "disagree": 0}, "on_each_pair's_order": {"agree": 12, "disagree": 1, "too_close_to_tell": 2}}, "screened hybrid against HSE06": {"on_each_member's_sign": {"agree": 6, "disagree": 0}, "on_each_pair's_order": {"agree": 12, "disagree": 0, "too_close_to_tell": 3}, "mean_difference": 0.00333, "mean_absolute_difference_as_percent_of_the_mean_size": 11.2, "mean_absolute_difference_in_changes_between_members_as_percent_of_their_mean_size": 16.8}, "r²SCAN+rVV10 against HSE06": {"on_each_member's_sign": {"agree": 6, "disagree": 0}, "on_each_pair's_order": {"agree": 12, "disagree": 0, "too_close_to_tell": 3}, "mean_difference": 0.015, "mean_absolute_difference_as_percent_of_the_mean_size": 13.1, "mean_absolute_difference_in_changes_between_members_as_percent_of_their_mean_size": 20.3}, "rev-vdW-DF2 against HSE06": {"on_each_member's_sign": {"agree": 6, "disagree": 0}, "on_each_pair's_order": {"agree": 12, "disagree": 1, "too_close_to_tell": 2}, "mean_difference": -0.00833, "mean_absolute_difference_as_percent_of_the_mean_size": 13.1, "mean_absolute_difference_in_changes_between_members_as_percent_of_their_mean_size": 21.8}}}, {"quantity": "the (0/-1) level, in eV above the middle of each method's own gap", "methods_and_checks": ["Plane-wave DFT, of single defects or pairs in free-standing monolayers, in cells of 72 to 252 sites at Γ, with no spin–orbit coupling. Each charge's lowest shape and spin was searched for, and charged cells are corrected to a lone defect. HSE06, r²SCAN+rVV10 and rev-vdW-DF2 are relaxed on their own lattices. The screened hybrid, whose exact exchange follows the sheet's screening, is a single point on HSE06's structure. X_Y is X on a site of Y, v a vacancy, ad an adatom and i an interstitial. The levels missed their lab check, by about 15% of the gap against 12 that were measured on substrates, and ordered those no better than chance. HSE06's type of doping was right in 24 of 26 cases. No formation energy was checked against a measurement."], "members": [{"member": "H_i", "note": "HSE06's gap is 1.79 eV. The defect overlaps its images, so this value depends on the cell's size. In r²SCAN+rVV10 it moves by +0.13 eV from Γ to the zone's boundary. In rev-vdW-DF2 a carrier spreads over the cell, unlike in HSE06. At the charge -1 the carrier is lower when spread over the cell in HSE06 and r²SCAN+rVV10, where a higher state that holds it is counted.", "HSE06": 1.14, "screened hybrid": 1.14, "r²SCAN+rVV10": 1.1, "rev-vdW-DF2": 1.02}, {"member": "C_i", "note": "No such level was found in or near the gap."}, {"member": "Ti_i", "note": "HSE06's gap is 1.79 eV.", "HSE06": 0.75, "screened hybrid": 0.81, "r²SCAN+rVV10": 0.8, "rev-vdW-DF2": 0.83}, {"member": "Ni_i", "note": "HSE06's gap is 1.79 eV. The defect overlaps its images, so this value depends on the cell's size.", "HSE06": 1.04, "screened hybrid": 1.03}, {"member": "Se_i", "note": "HSE06's gap is 1.79 eV. At the charge 0 the same atoms were 3.6 eV lower as another defect, in HSE06, which isn't counted. At the charge -1 the same atoms were 1.7 eV lower as another defect, in r²SCAN+rVV10's rough search, which isn't counted.", "HSE06": 0.9, "screened hybrid": 0.94, "r²SCAN+rVV10": 0.88, "rev-vdW-DF2": 0.86}, {"member": "W_i", "note": "HSE06's gap is 1.79 eV. At the charge 0 the same atoms were 0.1 eV lower as another defect, in HSE06, which isn't counted.", "HSE06": 0.82, "screened hybrid": 0.86, "r²SCAN+rVV10": 0.83, "rev-vdW-DF2": 0.84}], "agreement": {"margin": 0.1, "all methods": {"on_each_member's_sign": {"agree": 5, "disagree": 0}, "on_each_pair's_order": {"agree": 5, "disagree": 0, "too_close_to_tell": 5}}, "screened hybrid against HSE06": {"on_each_member's_sign": {"agree": 5, "disagree": 0}, "on_each_pair's_order": {"agree": 6, "disagree": 0, "too_close_to_tell": 4}, "mean_difference": 0.026, "mean_absolute_difference_as_percent_of_the_mean_size": 3.2, "mean_absolute_difference_in_changes_between_members_as_percent_of_their_mean_size": 18.0}, "r²SCAN+rVV10 against HSE06": {"on_each_member's_sign": {"agree": 4, "disagree": 0}, "on_each_pair's_order": {"agree": 3, "disagree": 0, "too_close_to_tell": 3}, "mean_difference": 0.0, "mean_absolute_difference_as_percent_of_the_mean_size": 3.3, "mean_absolute_difference_in_changes_between_members_as_percent_of_their_mean_size": 24.0}, "rev-vdW-DF2 against HSE06": {"on_each_member's_sign": {"agree": 4, "disagree": 0}, "on_each_pair's_order": {"agree": 3, "disagree": 0, "too_close_to_tell": 3}, "mean_difference": -0.015, "mean_absolute_difference_as_percent_of_the_mean_size": 7.2, "mean_absolute_difference_in_changes_between_members_as_percent_of_their_mean_size": 52.8}}}]}